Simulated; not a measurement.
{"material": "amorphous Ti₀.₆Hf₀.₄O₁.₇₁N₀.₁₉ on Si", "family": "amorphous insulators on silicon, germanium and other cubic channels", "design": {"channel": "Si", "host": "Ti", "guest": "Hf", "share": 0.4, "nitrogen": 0.1}, "what": "one periodic stack of amorphous Ti₀.₆Hf₀.₄O₁.₇₁N₀.₁₉ and Si(001), with two interfaces", "formula": "Hf16Ti24N10O81Si88", "method": "A stack is periodic, with two abrupt interfaces on Si(001), and has no native oxide, interlayer, hydrogen or fixed charge. The insulator has just enough extra anions to take the electrons of the faces' cut bonds. The insulator was melted and quenched between the faces by the learned potential PET-MAD, with every mass set to 25 u, under restraints that keep the channel whole, its back bonds free of anions, the anions apart and the film unpolarised. Then r²SCAN relaxed it for up to about eight steps at one k-point, with the channel's inner planes held, and lined up the two sides by the potentials at their atoms. The insulator's edges are medians over 6 cells of the glass alone, which PET-MAD quenched and r²SCAN relaxed. They are from PBE0 with 1/ε∞ of exact exchange, in one snapshot of PET-MAD's zero-point and 300 K vibrations. The channel's edges are HSE06's at r²SCAN's lattice, with the valence edge raised as spin–orbit coupling raises r²SCAN's. The code is our DFT code, but for the channel's lattice and spin–orbit shift and the glass's ε∞, which are VASP's.", "check_against_measurements": {"summary": "This method failed its check, against internal photoemission from one group on 12 channels and photoemission from seven groups on silicon. Between channels, a change in the insulator's conduction edge over the channel's valence edge was 0.68 eV off (root mean square), where 0.5 was allowed and predicting no change gives 0.70. A change of insulator was 0.69 eV off for electrons, against 0.64, and 0.87 for holes, against 0.92. Without silica, both were about twice as far off as predicting no change. Against internal photoemission, the conduction edges of insulators other than silica lay 0.5 eV too low on silicon, on average, and 0.5 eV too high on germanium. Barriers for holes were 0.7 eV too high on average, and Al₂O₃'s and HfO₂'s on silicon 0.9 to 2.3 eV too high. Nine of the alloy channels weren't compared, SiGe among them. The channel's gap, which the barrier for electrons subtracts, is unchecked, as are the density, the permittivity and the bonds.", "properties": {}}, "caveats": ["The potential feels no long-range field, and it sets where the ions near the interface end up, and so the interface's dipole. Melting eight pairs again in r²SCAN moved their mean barriers by up to 0.7 eV, and the standard errors leave that out.", "A stack has a gap if r²SCAN gives it over 0.3 eV at its one k-point. The others are averaged in, and the mean is unsound if they are the majority.", "By our own rule, a cell is partly crystallised if its cations' strongest Bragg peak is over half a perfect crystal's. Glassy ones have 0.15 to 0.4 of it, and some lie between.", "The hybrid's gaps of these glasses can miss those of real films by about 2 eV either way. Silica's is 9.9 eV against a measured 8.9 (Afanas'ev and Stesmans, 2000)."], "against_photoemission": "This very pair wasn't compared. In the check's TiO₂ on Si, the barrier for holes is 1.13 eV above one group's measured value. Nitrogen moves the valence edge, and this design may miss by another amount.", "this_stack": {"electron_barrier_ev": null, "hole_barrier_ev": null, "r2scan_gap_at_one_k_point_ev": 0.072}, "mean_of_all_stacks": {"electron_barrier_ev": null, "hole_barrier_ev": null, "percent_with_a_gap": 20.0}, "partly_crystallised": false, "strongest_bragg_peak_of_the_cations": 0.233, "mean_atom_of_the_channel_faces": {"bonds_to_insulator_anions": 2.0, "bonds_to_insulator_cations": 0.062, "bonds_along_the_face": 0.0, "share_with_under_four_bonds": 0.0}, "largest_force_left_ev_angstrom": 0.066, "quench_ps": 13.8, "structure_from_learned_potential": {"lattice_angstrom": [[10.88, 0.0, 0.0], [0.0, 10.88, 0.0], [0.0, 0.0, 30.132]], "sites_fractional": [["Si", 0.965, 0.9889, 0.4541], ["Si", 0.2788, 0.2272, 0.4549], ["Si", 0.0304, 0.5172, 0.446], ["Si", 0.2221, 0.7383, 0.4474], ["Si", 0.5231, 0.0256, 0.4511], ["Si", 0.7329, 0.2358, 0.454], ["Si", 0.4633, 0.4598, 0.4555], ["Si", 0.764, 0.7772, 0.4507], ["Si", 0.1345, 0.3571, 0.4092], ["Si", 0.3835, 0.1187, 0.4019], ["Si", 0.1149, 0.8855, 0.4071], ["Si", 0.3726, 0.6196, 0.4097], ["Si", 0.623, 0.3776, 0.4098], ["Si", 0.8675, 0.1276, 0.4059], ["Si", 0.6245, 0.8795, 0.4052], ["Si", 0.8707, 0.6237, 0.4087], ["Si", 0.9999, 0.2483, 0.3623], ["Si", 0.2478, 0.9985, 0.361], ["Si", 0.9965, 0.7511, 0.362], ["Si", 0.2493, 0.495, 0.3624], ["Si", 0.5048, 0.2533, 0.3608], ["Si", 0.7494, 0.0009, 0.3598], ["Si", 0.4984, 0.7463, 0.3631], ["Si", 0.747, 0.4999, 0.363], ["Si", 0.125, 0.125, 0.3159], ["Si", 0.375, 0.375, 0.3159], ["Si", 0.125, 0.625, 0.3159], ["Si", 0.375, 0.875, 0.3159], ["Si", 0.625, 0.125, 0.3159], ["Si", 0.875, 0.375, 0.3159], ["Si", 0.625, 0.625, 0.3159], ["Si", 0.875, 0.875, 0.3159], ["Si", 0.0, 0.0, 0.2708], ["Si", 0.25, 0.25, 0.2708], ["Si", 0.0, 0.5, 0.2708], ["Si", 0.25, 0.75, 0.2708], ["Si", 0.5, 0.0, 0.2708], ["Si", 0.75, 0.25, 0.2708], ["Si", 0.5, 0.5, 0.2708], ["Si", 0.75, 0.75, 0.2708], ["Si", 0.125, 0.375, 0.2257], ["Si", 0.375, 0.125, 0.2257], ["Si", 0.125, 0.875, 0.2257], ["Si", 0.375, 0.625, 0.2257], ["Si", 0.625, 0.375, 0.2257], ["Si", 0.875, 0.125, 0.2257], ["Si", 0.625, 0.875, 0.2257], ["Si", 0.875, 0.625, 0.2257], ["Si", 0.0, 0.25, 0.1805], ["Si", 0.25, 0.0, 0.1805], ["Si", 0.0, 0.75, 0.1805], ["Si", 0.25, 0.5, 0.1805], ["Si", 0.5, 0.25, 0.1805], ["Si", 0.75, 0.0, 0.1805], ["Si", 0.5, 0.75, 0.1805], ["Si", 0.75, 0.5, 0.1805], ["Si", 0.125, 0.125, 0.1354], ["Si", 0.375, 0.375, 0.1354], ["Si", 0.125, 0.625, 0.1354], ["Si", 0.375, 0.875, 0.1354], ["Si", 0.625, 0.125, 0.1354], ["Si", 0.875, 0.375, 0.1354], ["Si", 0.625, 0.625, 0.1354], ["Si", 0.875, 0.875, 0.1354], ["Si", 0.9993, 0.002, 0.0899], ["Si", 0.2549, 0.2469, 0.0902], ["Si", 0.0009, 0.4991, 0.0898], ["Si", 0.2524, 0.7478, 0.0882], ["Si", 0.4997, 0.001, 0.0877], ["Si", 0.7482, 0.2517, 0.0862], ["Si", 0.5047, 0.4943, 0.0878], ["Si", 0.7483, 0.7506, 0.0921], ["Si", 0.1256, 0.3674, 0.0462], ["Si", 0.3822, 0.1339, 0.0408], ["Si", 0.1275, 0.8799, 0.0453], ["Si", 0.3772, 0.6168, 0.0427], ["Si", 0.6294, 0.3774, 0.036], ["Si", 0.8734, 0.1215, 0.0421], ["Si", 0.6244, 0.8672, 0.045], ["Si", 0.8784, 0.6342, 0.0481], ["Si", 0.0235, 0.2265, 0.9979], ["Si", 0.2325, 0.0245, 0.0002], ["Si", 0.9792, 0.7796, 0.0008], ["Si", 0.2666, 0.4684, 0.9997], ["Si", 0.4799, 0.2751, 0.9863], ["Si", 0.7721, 0.9653, 0.9998], ["Si", 0.5251, 0.7185, 0.9978], ["Si", 0.7503, 0.5344, 0.9966], ["O", 0.7296, 0.9844, 0.8469], ["O", 0.0981, 0.4118, 0.8827], ["O", 0.0065, 0.6831, 0.7177], ["Ti", 0.3601, 0.536, 0.6774], ["Ti", 0.9499, 0.2747, 0.8908], ["Hf", 0.8721, 0.54, 0.7205], ["Ti", 0.6624, 0.1395, 0.797], ["O", 0.1801, 0.304, 0.5393], ["O", 0.9482, 0.1884, 0.6712], ["O", 0.759, 0.5499, 0.5734], ["Ti", 0.2696, 0.3965, 0.9115], ["Hf", 0.6045, 0.8406, 0.8324], ["O", 0.5171, 0.5321, 0.7052], ["Hf", 0.9624, 0.2164, 0.7401], ["O", 0.5072, 0.5134, 0.5047], ["O", 0.3134, 0.2506, 0.8822], ["O", 0.6967, 0.5292, 0.7586], ["Ti", 0.1162, 0.1362, 0.5345], ["Hf", 0.008, 0.5504, 0.9293], ["N", 0.1642, 0.014, 0.5724], ["O", 0.7717, 0.7035, 0.7079], ["O", 0.0498, 0.1629, 0.8568], ["O", 0.3964, 0.8337, 0.5729], ["N", 0.8243, 0.1606, 0.8906], ["O", 0.2769, 0.5407, 0.5436], ["Ti", 0.5274, 0.197, 0.6222], ["O", 0.1732, 0.5478, 0.7977], ["O", 0.5415, 0.219, 0.9407], ["O", 0.45, 0.7453, 0.8569], ["N", 0.361, 0.3709, 0.9687], ["O", 0.7434, 0.9878, 0.5198], ["O", 0.8412, 0.1427, 0.7931], ["Ti", 0.6477, 0.5995, 0.5272], ["N", 0.7946, 0.2674, 0.5049], ["Hf", 0.0423, 0.0409, 0.6275], ["Hf", 0.8177, 0.1313, 0.5528], ["O", 0.1287, 0.1255, 0.9827], ["O", 0.8706, 0.3981, 0.8548], ["O", 0.6472, 0.1069, 0.5873], ["O", 0.0914, 0.7712, 0.8017], ["N", 0.9102, 0.5777, 0.7915], ["O", 0.9926, 0.0189, 0.7365], ["Ti", 0.4162, 0.4749, 0.5701], ["Ti", 0.1582, 0.0031, 0.7331], ["O", 0.0432, 0.6982, 0.9616], ["Hf", 0.6637, 0.4435, 0.6184], ["N", 0.6345, 0.8451, 0.5985], ["O", 0.1274, 0.6256, 0.4589], ["O", 0.857, 0.839, 0.7795], ["Ti", 0.0336, 0.4905, 0.8255], ["Ti", 0.6046, 0.6695, 0.728], ["Hf", 0.6431, 0.3621, 0.7263], ["O", 0.1831, 0.5045, 0.9542], ["O", 0.9833, 0.1863, 0.5787], ["O", 0.6282, 0.3268, 0.7955], ["O", 0.2355, 0.5597, 0.7193], ["O", 0.9812, 0.441, 0.678], ["N", 0.5344, 0.591, 0.5875], ["O", 0.988, 0.6249, 0.8695], ["O", 0.5322, 0.3404, 0.5819], ["Ti", 0.7013, 0.9764, 0.6276], ["Ti", 0.2192, 0.1431, 0.842], ["O", 0.6274, 0.1634, 0.7375], ["O", 0.2172, 0.7835, 0.8827], ["Ti", 0.1441, 0.8822, 0.845], ["O", 0.6885, 0.019, 0.9596], ["O", 0.3592, 0.4833, 0.8728], ["O", 0.5424, 0.6993, 0.7848], ["Ti", 0.9098, 0.7405, 0.8227], ["O", 0.2059, 0.839, 0.7304], ["Hf", 0.9005, 0.8492, 0.7125], ["O", 0.4568, 0.7617, 0.9531], ["Ti", 0.1359, 0.4543, 0.5432], ["Ti", 0.6022, 0.9819, 0.7161], ["Hf", 0.7461, 0.5062, 0.8234], ["O", 0.88, 0.8656, 0.4631], ["O", 0.7555, 0.9564, 0.6914], ["O", 0.1942, 0.0548, 0.6737], ["O", 0.3689, 0.1799, 0.6281], ["O", 0.751, 0.5202, 0.4928], ["O", 0.979, 0.0624, 0.5019], ["Ti", 0.1484, 0.6903, 0.7494], ["Ti", 0.4843, 0.7496, 0.6111], ["O", 0.7349, 0.4831, 0.6764], ["O", 0.4037, 0.4632, 0.7891], ["O", 0.3132, 0.2502, 0.8005], ["O", 0.5542, 0.8212, 0.7075], ["O", 0.5741, 0.5018, 0.8509], ["O", 0.0063, 0.4483, 0.5831], ["Hf", 0.2354, 0.3864, 0.7604], ["O", 0.0498, 0.3533, 0.7824], ["N", 0.8794, 0.8756, 0.9796], ["O", 0.6776, 0.7548, 0.4993], ["O", 0.5864, 0.9719, 0.7812], ["O", 0.6185, 0.1391, 0.4594], ["O", 0.5561, 0.0467, 0.6619], ["O", 0.0021, 0.8891, 0.6603], ["O", 0.6346, 0.6234, 0.9818], ["O", 0.8405, 0.5126, 0.9532], ["Hf", 0.8561, 0.4219, 0.5372], ["O", 0.1405, 0.2849, 0.6346], ["O", 0.3407, 0.4595, 0.6242], ["O", 0.3837, 0.6906, 0.6562], ["N", 0.4848, 0.9684, 0.5021], ["O", 0.5926, 0.3026, 0.6633], ["O", 0.0062, 0.4675, 0.498], ["O", 0.3696, 0.3466, 0.4695], ["Hf", 0.6371, 0.094, 0.9054], ["O", 0.2983, 0.9645, 0.9576], ["Ti", 0.4494, 0.5938, 0.8294], ["Ti", 0.6168, 0.9018, 0.5351], ["Hf", 0.3052, 0.9454, 0.5289], ["O", 0.1836, 0.0257, 0.7946], ["O", 0.8259, 0.3437, 0.7362], ["Hf", 0.37, 0.8645, 0.9097], ["O", 0.802, 0.3263, 0.5979], ["O", 0.1544, 0.2144, 0.7298], ["O", 0.8566, 0.0042, 0.6057], ["O", 0.7403, 0.7007, 0.842], ["O", 0.5552, 0.1715, 0.8462], ["O", 0.2518, 0.8075, 0.4935], ["O", 0.9786, 0.9058, 0.8583], ["O", 0.3339, 0.3497, 0.7037], ["Hf", 0.4535, 0.3296, 0.8371], ["Ti", 0.2513, 0.2248, 0.6704], ["N", 0.2448, 0.1107, 0.4914], ["Ti", 0.8856, 0.0543, 0.8474], ["Ti", 0.974, 0.331, 0.6342], ["O", 0.9863, 0.2967, 0.9506], ["O", 0.267, 0.005, 0.8689], ["O", 0.5291, 0.9447, 0.8851]]}, "structure_after_r2scan": {"lattice_angstrom": [[10.88, 0.0, 0.0], [0.0, 10.88, 0.0], [0.0, 0.0, 30.132]], "sites_fractional": [["Si", 0.9674, 0.9831, 0.4541], ["Si", 0.2773, 0.23, 0.4535], ["Si", 0.0304, 0.516, 0.4462], ["Si", 0.2209, 0.7338, 0.4496], ["Si", 0.5258, 0.0257, 0.4502], ["Si", 0.7331, 0.2336, 0.4556], ["Si", 0.4618, 0.4584, 0.4548], ["Si", 0.7658, 0.7765, 0.4497], ["Si", 0.1332, 0.3585, 0.4087], ["Si", 0.3831, 0.1179, 0.4021], ["Si", 0.1168, 0.8801, 0.4078], ["Si", 0.3718, 0.6194, 0.4106], ["Si", 0.6245, 0.3763, 0.411], ["Si", 0.8692, 0.126, 0.4078], ["Si", 0.626, 0.8796, 0.4052], ["Si", 0.8713, 0.6219, 0.4089], ["Si", 0.9989, 0.2474, 0.3622], ["Si", 0.2474, 0.9969, 0.361], ["Si", 0.9959, 0.7504, 0.3619], ["Si", 0.2495, 0.4956, 0.3622], ["Si", 0.5051, 0.2527, 0.3608], ["Si", 0.7509, 0.0019, 0.3599], ["Si", 0.4981, 0.7462, 0.3632], ["Si", 0.7467, 0.4988, 0.3628], ["Si", 0.125, 0.125, 0.3159], ["Si", 0.375, 0.375, 0.3159], ["Si", 0.125, 0.625, 0.3159], ["Si", 0.375, 0.875, 0.3159], ["Si", 0.625, 0.125, 0.3159], ["Si", 0.875, 0.375, 0.3159], ["Si", 0.625, 0.625, 0.3159], ["Si", 0.875, 0.875, 0.3159], ["Si", 0.0, 0.0, 0.2708], ["Si", 0.25, 0.25, 0.2708], ["Si", 0.0, 0.5, 0.2708], ["Si", 0.25, 0.75, 0.2708], ["Si", 0.5, 0.0, 0.2708], ["Si", 0.75, 0.25, 0.2708], ["Si", 0.5, 0.5, 0.2708], ["Si", 0.75, 0.75, 0.2708], ["Si", 0.125, 0.375, 0.2257], ["Si", 0.375, 0.125, 0.2257], ["Si", 0.125, 0.875, 0.2257], ["Si", 0.375, 0.625, 0.2257], ["Si", 0.625, 0.375, 0.2257], ["Si", 0.875, 0.125, 0.2257], ["Si", 0.625, 0.875, 0.2257], ["Si", 0.875, 0.625, 0.2257], ["Si", 0.0, 0.25, 0.1805], ["Si", 0.25, 0.0, 0.1805], ["Si", 0.0, 0.75, 0.1805], ["Si", 0.25, 0.5, 0.1805], ["Si", 0.5, 0.25, 0.1805], ["Si", 0.75, 0.0, 0.1805], ["Si", 0.5, 0.75, 0.1805], ["Si", 0.75, 0.5, 0.1805], ["Si", 0.125, 0.125, 0.1354], ["Si", 0.375, 0.375, 0.1354], ["Si", 0.125, 0.625, 0.1354], ["Si", 0.375, 0.875, 0.1354], ["Si", 0.625, 0.125, 0.1354], ["Si", 0.875, 0.375, 0.1354], ["Si", 0.625, 0.625, 0.1354], ["Si", 0.875, 0.875, 0.1354], ["Si", 0.9981, 0.004, 0.0901], ["Si", 0.2536, 0.2479, 0.0905], ["Si", 0.999, 0.5006, 0.0906], ["Si", 0.2518, 0.7495, 0.089], ["Si", 0.498, 0.0025, 0.0883], ["Si", 0.7471, 0.2539, 0.0867], ["Si", 0.5033, 0.497, 0.088], ["Si", 0.7467, 0.7525, 0.0923], ["Si", 0.1234, 0.3707, 0.0472], ["Si", 0.381, 0.1352, 0.0411], ["Si", 0.1286, 0.8823, 0.0463], ["Si", 0.3762, 0.6215, 0.0428], ["Si", 0.629, 0.3818, 0.0364], ["Si", 0.8722, 0.1257, 0.0423], ["Si", 0.6218, 0.8708, 0.0455], ["Si", 0.8786, 0.6359, 0.0489], ["Si", 0.024, 0.2305, 0.999], ["Si", 0.2306, 0.0271, 0.0011], ["Si", 0.9807, 0.7819, 0.0034], ["Si", 0.2641, 0.4724, 0.002], ["Si", 0.4777, 0.2789, 0.9892], ["Si", 0.7704, 0.9691, 0.0015], ["Si", 0.5238, 0.7241, 0.9985], ["Si", 0.7488, 0.5405, 0.9978], ["O", 0.7288, 0.9917, 0.8524], ["O", 0.0978, 0.4289, 0.8832], ["O", 0.0033, 0.6977, 0.7167], ["Ti", 0.3646, 0.543, 0.6785], ["Ti", 0.9496, 0.2884, 0.8916], ["Hf", 0.8691, 0.5501, 0.7232], ["Ti", 0.6505, 0.147, 0.7953], ["O", 0.1884, 0.3109, 0.5407], ["O", 0.946, 0.1984, 0.6719], ["O", 0.7626, 0.5538, 0.571], ["Ti", 0.2711, 0.4022, 0.9141], ["Hf", 0.6059, 0.8539, 0.8347], ["O", 0.5149, 0.5373, 0.7097], ["Hf", 0.9619, 0.2278, 0.7401], ["O", 0.5051, 0.5113, 0.5049], ["O", 0.306, 0.2606, 0.8809], ["O", 0.6983, 0.5262, 0.7641], ["Ti", 0.1215, 0.1435, 0.5354], ["Hf", 0.0075, 0.5607, 0.9308], ["N", 0.173, 0.028, 0.5752], ["O", 0.7726, 0.7159, 0.717], ["O", 0.0445, 0.1778, 0.8549], ["O", 0.4103, 0.8374, 0.5699], ["N", 0.8267, 0.1726, 0.8933], ["O", 0.2791, 0.548, 0.5476], ["Ti", 0.5416, 0.2063, 0.6216], ["O", 0.1658, 0.5668, 0.7965], ["O", 0.539, 0.2229, 0.9437], ["O", 0.4615, 0.7503, 0.8608], ["N", 0.3576, 0.3738, 0.9711], ["O", 0.7365, 0.9737, 0.5216], ["O", 0.8233, 0.1622, 0.798], ["Ti", 0.6509, 0.5919, 0.5244], ["N", 0.7952, 0.2598, 0.5078], ["Hf", 0.0518, 0.0667, 0.6304], ["Hf", 0.8317, 0.1123, 0.5483], ["O", 0.1265, 0.1278, 0.9841], ["O", 0.868, 0.4182, 0.8577], ["O", 0.6714, 0.1167, 0.5901], ["O", 0.0805, 0.7922, 0.7975], ["N", 0.9109, 0.5992, 0.7931], ["O", 0.9857, 0.0402, 0.7467], ["Ti", 0.4199, 0.4796, 0.5704], ["Ti", 0.1505, 0.991, 0.7281], ["O", 0.0476, 0.7059, 0.9631], ["Hf", 0.6686, 0.46, 0.6198], ["N", 0.6401, 0.8474, 0.5997], ["O", 0.1285, 0.6201, 0.4651], ["O", 0.8415, 0.8612, 0.7853], ["Ti", 0.0319, 0.5032, 0.8266], ["Ti", 0.6068, 0.6757, 0.7314], ["Hf", 0.6405, 0.3686, 0.726], ["O", 0.1819, 0.5098, 0.956], ["O", 0.9824, 0.1925, 0.5777], ["O", 0.5655, 0.308, 0.7825], ["O", 0.2299, 0.566, 0.7169], ["O", 0.9791, 0.4542, 0.6778], ["N", 0.5384, 0.5965, 0.5868], ["O", 0.9841, 0.6425, 0.8714], ["O", 0.5425, 0.3476, 0.5821], ["Ti", 0.7147, 0.9789, 0.6269], ["Ti", 0.2125, 0.1545, 0.8385], ["O", 0.6513, 0.1594, 0.7328], ["O", 0.2244, 0.7934, 0.8757], ["Ti", 0.1472, 0.8997, 0.8418], ["O", 0.6899, 0.0225, 0.9603], ["O", 0.3708, 0.4899, 0.8779], ["O", 0.5543, 0.7062, 0.7892], ["Ti", 0.9168, 0.761, 0.8265], ["O", 0.2211, 0.8359, 0.7311], ["Hf", 0.8985, 0.8645, 0.7221], ["O", 0.4551, 0.7719, 0.954], ["Ti", 0.1394, 0.4604, 0.5402], ["Ti", 0.6085, 0.991, 0.715], ["Hf", 0.753, 0.5411, 0.8294], ["O", 0.881, 0.862, 0.4656], ["O", 0.762, 0.9537, 0.6905], ["O", 0.2152, 0.0727, 0.6801], ["O", 0.3834, 0.1927, 0.6313], ["O", 0.7524, 0.5068, 0.4917], ["O", 0.9819, 0.0535, 0.5037], ["Ti", 0.146, 0.6958, 0.7484], ["Ti", 0.4903, 0.754, 0.6112], ["O", 0.7288, 0.5131, 0.6779], ["O", 0.3884, 0.4857, 0.7929], ["O", 0.3035, 0.2632, 0.799], ["O", 0.5571, 0.8267, 0.7115], ["O", 0.5799, 0.4898, 0.8469], ["O", 0.0174, 0.4528, 0.5822], ["Hf", 0.2294, 0.4034, 0.76], ["O", 0.0447, 0.3674, 0.7864], ["N", 0.8769, 0.8754, 0.9833], ["O", 0.6765, 0.7468, 0.4972], ["O", 0.5831, 0.985, 0.7828], ["O", 0.6175, 0.1392, 0.4624], ["O", 0.5661, 0.0482, 0.6603], ["O", 0.0334, 0.9301, 0.679], ["O", 0.6347, 0.6305, 0.9823], ["O", 0.8407, 0.5191, 0.9544], ["Hf", 0.8586, 0.4162, 0.5384], ["O", 0.1383, 0.2699, 0.6337], ["O", 0.3512, 0.4597, 0.6265], ["O", 0.3934, 0.6973, 0.6573], ["N", 0.483, 0.9679, 0.5012], ["O", 0.6042, 0.3128, 0.6626], ["O", 0.0021, 0.4569, 0.4968], ["O", 0.3676, 0.3469, 0.4702], ["Hf", 0.6371, 0.1038, 0.9077], ["O", 0.291, 0.9675, 0.9572], ["Ti", 0.454, 0.5983, 0.8331], ["Ti", 0.6066, 0.8887, 0.5344], ["Hf", 0.3069, 0.9497, 0.5281], ["O", 0.188, 0.0317, 0.7912], ["O", 0.8244, 0.3537, 0.7353], ["Hf", 0.3692, 0.8728, 0.9097], ["O", 0.8135, 0.3491, 0.6045], ["O", 0.1427, 0.2581, 0.7249], ["O", 0.8783, 0.9969, 0.6082], ["O", 0.745, 0.7209, 0.8488], ["O", 0.5674, 0.195, 0.8496], ["O", 0.2497, 0.8094, 0.495], ["O", 0.9835, 0.9204, 0.8587], ["O", 0.3426, 0.3612, 0.7063], ["Hf", 0.4468, 0.3361, 0.8365], ["Ti", 0.2603, 0.2422, 0.6717], ["N", 0.2449, 0.1145, 0.4919], ["Ti", 0.8799, 0.0682, 0.8486], ["Ti", 0.9744, 0.3449, 0.6345], ["O", 0.9904, 0.3026, 0.9513], ["O", 0.2599, 0.0204, 0.8685], ["O", 0.5213, 0.9611, 0.8851]]}, "definitions": "The barrier for holes is the channel's valence edge less the insulator's, and that for electrons is the insulator's conduction edge less the channel's. By our own rule, the glass's valence edge passes over one filled level for every 20 anions, which in oxides usually puts it 0.2 to 0.7 eV under the highest, and with nitrogen can put it further. Its conduction edge passes over up to as many empty levels that are spread over fewer than ten atoms.", "notes_on_the_results": {"why_null": "Most of this design's stacks have no gap, so charge can cross their interfaces and pin the line-up. The mean barriers are left null, as are those of each stack with no gap."}, "run_times": ["r²SCAN and HSE06 on the channel's crystal in our DFT code (8 atoms): 26 s on 16 vCPUs (Intel Xeon).", "melt, quench and vibrations of the glass with PET-MAD, 6 runs (102 atoms): 1,006 to 1,178 s each on 4 vCPUs (Intel Xeon).", "r²SCAN relaxation of the glass in our DFT code, 6 runs (102 atoms): 224 to 1,643 s each on 16 vCPUs (AMD EPYC, Intel Xeon).", "levels of the glass in our DFT code, once with HSE06 and twice with dielectric-dependent PBE0, 6 runs (102 atoms): 353 to 1,717 s each on 16 vCPUs (AMD EPYC).", "melt and quench of the insulator on the channel with PET-MAD, 10 runs (219 atoms): 956 to 1,592 s each on 16 vCPUs (AMD EPYC, Intel Xeon).", "r²SCAN relaxation of the stack in our DFT code, 10 runs (219 atoms): 168 to 379 s each on 16 vCPUs (AMD EPYC, Intel Xeon)."]}